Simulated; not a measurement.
{"title": "Mo dissolved in W", "series": ["Guests in W, on the host's site", "Mo in elemental metals, on the host's site"], "method": "Plane-wave PAW DFT in our DFT code, in a neutral periodic cell of the ideal crystal, of fixed size, at 0 K, with no zero-point energy or spin–orbit coupling. The learned potential PET-OMat-S 1.0 proposed starting structures, and gives none of the values. r²SCAN relaxed them with quicker settings: a 2×2×2 k-mesh, a smearing of 0.2 eV, coarser grids, larger cores for a host's late metals, and plane waves that fade out around 390 eV. r²SCAN's energies are single points at those structures, on a 5×5×5 mesh (interpolated from a coarser one) with that cutoff at 450 eV and a search for lower electronic and magnetic states, and are extrapolated from a smearing of 0.1 eV to none. PBEsol, RPBE and optB86b-vdW gave single points on the coarse mesh, with spin only where r²SCAN has moments and with those structures stretched to each one's own lattice, and take r²SCAN's correction for the mesh.", "definitions": "A solution energy is that of putting one guest atom in the crystal, and is positive where that costs energy. The guest comes from body-centred cubic Mo. A removed host atom joins the host. A relaxation volume is by how much the defect would swell a free crystal, from the cell's pressure. The strain energy is roughly what that swelling would take off the solution energy, and hasn't been taken off. A route's highest saddle includes the making of any vacancy, and so is its activation energy in equilibrium, along its easiest direction. Routes and sites that aren't listed aren't compared, and may be lower.", "known_errors": "These solution energies haven't been checked against measurements. In metals, solutes' activation energies by vacancies were on average 6% off the measured ones, and their differences 74%. That misses our mark for the differences. In tests, a final mesh 1.6 times as dense moved 9 solution energies by 0.03 eV on average (0.9% of their size, and 0.06 eV at most). Cells of twice the size moved 15 solution energies by 0.05 eV on average (1.4% of their size, and 0.19 eV at most). VASP in our DFT code's place moved 9 solution energies by 0.01 eV on average (0.3% of their size, and 0.03 eV at most).", "host": {"name": "W", "structure": "body-centred cubic", "space_group": "Im-3m (229)", "r²SCAN lattice constants, Å": [3.169, 3.169, 3.169], "r²SCAN bulk modulus, GPa": 319, "supercell": "108 sites, at least 13.44 Å from their images"}, "sites": {"on the W site": {"solution energy, eV": {"r²SCAN": 0.0, "PBEsol": -0.01, "RPBE": -0.01, "optB86b-vdW": -0.01}, "agreement": "r²SCAN, PBEsol, RPBE and optB86b-vdW put it from -0.01 to 0.00 eV.", "in r²SCAN": {"guest's nearest atoms' distances, Å": {"W": [2.74, 2.74, 2.74, 2.74, 2.74, 2.74, 2.74, 2.74, 3.17, 3.17, 3.17, 3.17, 3.17, 3.17]}, "guest's Bader charge, e": 0.17, "guest's Bader volume, Å³": 14.7, "guest's moment, μB": 0.0, "relaxation volume, Å³": -0.2, "those distances in the perfect crystal, Å": {"W": [2.74, 2.74, 2.74, 2.74, 2.74, 2.74, 2.74, 2.74, 3.17, 3.17, 3.17, 3.17, 3.17, 3.17]}, "guest's distance from the site, Å": 0.0, "largest move of a host atom, Å": 0.0, "strain energy of the fixed cell, eV": 0.0, "atoms around the guest (x y z from it, Å)": "W -1.58 1.58 -1.58; W -1.58 -1.58 -1.58; W 1.58 -1.58 -1.58; W 1.58 1.58 -1.58; W -1.58 1.58 1.58; W -1.58 -1.58 1.58; W 1.58 1.58 1.58; W 1.58 -1.58 1.58; W 0.00 3.17 0.00; W 0.00 0.00 -3.17; W 3.17 0.00 0.00; W 0.00 -3.17 0.00; W -3.17 0.00 0.00; W 0.00 0.00 3.17"}}}, "compared": {"each route's highest saddle over the guest on its lowest site, eV": {"by vacancies": {"r²SCAN": 5.46, "PBEsol": 5.14, "RPBE": 4.88, "optB86b-vdW": 4.96}}}, "run_times": ["r²SCAN relaxation of the perfect supercell, in our DFT code (108 atoms): 88 s on 16 vCPUs (AMD EPYC).", "r²SCAN single points at the full cutoff, on the fine mesh with a search for lower electronic states, and on the coarse mesh, in our DFT code (108 atoms): 497 s on 32 vCPUs (AMD EPYC).", "single points in PBEsol, RPBE, optB86b-vdW, in our DFT code, 2 runs (108 atoms): 181 to 483 s each on 8 vCPUs (AMD EPYC).", "relaxations of a reference crystal or molecule in each functional, in our DFT code, 4 runs (1 atoms): 5 to 10 s each on 8 vCPUs (AMD EPYC).", "a search for single sites' forms with the learned potential PET-OMat-S 1.0, which only proposes structures (108 atoms): 55 s on 4 vCPUs (AMD EPYC).", "r²SCAN relaxations of one site, in our DFT code (108 atoms): 447 s on 8 vCPUs (AMD EPYC).", "r²SCAN single points at the full cutoff, on the fine mesh with a search for lower electronic states, and on the coarse mesh, in our DFT code (108 atoms): 1,394 s on 16 vCPUs (AMD EPYC)."]}